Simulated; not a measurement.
{"formula": "TlCuNpBr6", "space_group": "P-31c", "property": "electric field gradients and quadrupole couplings", "method": {"name": "r²SCAN+U+rVV10 (U = 3 eV on Cu)", "program": "dft", "known_error": "In our tests on 74 crystals, none a known magnet or with a U, 83 quadrupole couplings lay typically 10% from the measured ones, but small ones can be far off, and in four salts with nearly degenerate d orbitals Fe's Mössbauer splittings were mostly 1.6 to 3 times too large."}, "notes": ["The gradients are for atoms at rest. Vzz is the tensor's principal value of largest size. A coupling is the size of eQVzz/h, for the isotope's tabulated quadrupole moment Q (Stone, IAEA, INDC(NDS)-0833, 2021).", "Spin–orbit coupling is left out, which can move the gradients at and beside Tl and Np. In our tests it moved some heavy elements' by next to nothing, and Bi's in Bi₂Se₃ by over half.", "We haven't compared a gradient at Tl with measurement, so the known error doesn't cover it.", "The gradients are those of the magnetic state, whose order, uneven filling of the orbitals or slight distortion can give a site a gradient or an asymmetry that the structure's symmetry forbids. Where it makes a site's atoms differ, the largest is given. An NQR line leaves out the hyperfine field of that order, which would split it.", "The remaining notes are on the crystal's structure and ground state.", "A partly filled 5f shell has several states in r²SCAN, and a calculation can end in one that is up to 0.1 eV per atom above the lowest, with another gap and another ranking of the magnetic orders.", "The ground state's moments on neptunium are the spins alone, without the orbital moments that spin–orbit coupling brings. The real moments on neptunium, and their order, may be quite different, or they may vanish.", "r²SCAN puts the filled 5f levels of neptunium too high and the empty ones too low, so the real gap may be much wider than r²SCAN's, as it was by 1.5 to 2 eV in our tests of three dioxides.", "r²SCAN+U+rVV10 can choose the wrong magnetic order, or give one to a crystal that really has none."], "caution": "The crystal's structure or ground state is in some doubt; see the notes after the results.", "structure": {"cell": {"a": 6.934, "c": 14.385}, "sites": [["Tl", "2b", 0, 0, 0], ["Cu", "2c", "1/3", "2/3", 0.25], ["Np", "2d", "2/3", "1/3", 0.25], ["Br", "12i", 0.0101, 0.3685, 0.1395]], "relaxed_in": "r²SCAN+U+rVV10 (U = 3 eV on Cu)", "starting_structure": "a calculated one from the Alexandria database"}, "values": {"sites": {"Tl": {"Vzz_1e21_V_per_m2": -3.66, "asymmetry": 0.0}, "Cu": {"Vzz_1e21_V_per_m2": 0.34, "asymmetry": 0.0, "Vzz_axis": "along c", "isotope": "63Cu", "quadrupole_coupling_size_MHz": 1.79, "highest_NQR_line_MHz": 0.895}, "Np": {"Vzz_1e21_V_per_m2": null}, "Br": {"Vzz_1e21_V_per_m2": -11.5, "asymmetry": 0.41, "isotope": "79Br", "quadrupole_coupling_size_MHz": 86.1, "highest_NQR_line_MHz": 44.3}}}, "ground_state": {"method": "r²SCAN+U+rVV10", "program": "dft", "energy_above_hull_meV_per_atom": 56, "magnetic_order": "ferromagnetic", "kind_of_order_is_decided_in_this_method": false}, "notes_on_the_results": {"notes": ["In 10²¹ V/m², Vzz comes out as −2.37 (asymmetry 0.00) at Np. That isn't given as a value, since the f shell may be partly filled, and this calculation can't be relied on for which of its orbitals are filled.", "By Löwdin's projections, Cu's d orbitals hold 9.92 electrons, and dxy + dx²−y² − (dxz + dyz)/2 − dz² is +0.02, with z along the axis of Vzz. These counts move charge from anions to cations, so they compare only between sites with like neighbours, and to about 0.03 electron. A positive imbalance makes Vzz more positive, but uneven p orbitals, which aren't counted, often outweigh it.", "The remaining notes are on the crystal's structure and ground state.", "The magnetic order is undecided, since the lowest states are too close to rank with confidence."]}, "run_times": {"this_property": ["r²SCAN+U+rVV10 single point with electric field gradients (18 atoms, 75 k-points, spin-polarised): 53 s on 16 vCPUs (Intel Xeon).", "r²SCAN+U+rVV10 single point (18 atoms, 75 k-points, spin-polarised): 27 s on 16 vCPUs (AMD EPYC).", "Together these used 21 vCPU-minutes."]}}